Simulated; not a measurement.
{"formula": "La3Cr2AmV2O12", "space_group": "P2", "property": "magnetic ground state among collinear orders", "method": {"name": "r²SCAN+U (U = 1 eV on Cr and 1 eV on V)", "program": "dft", "known_error": "On oxides and halides with a U in our tests, it told rightly whether a magnet has a net moment or is an antiferromagnet in 158 of 184, missed measured ordered moments by 0.3 μB on average, and gave an order to 10 of 11 that really have none."}, "notes": ["The moments are spins alone, and a site's is that within a sphere whose radius is about 0.4 of its atom's shortest bond.", "The values with spin–orbit coupling rest on a further run, with no atom moved and the spins started along c. All the others leave it out.", "Nearly all the compounds of Am from which the hull is built are copies of like elements' compounds, so a missing competing phase is likelier than usual.", "A partly filled 5f shell has several states in r²SCAN, and a calculation can end in one that is up to 0.1 eV per atom above the lowest, with another gap and another ranking of the magnetic orders. An order of the 5f electrons can distort a crystal far more here than it really does: in our tests it strained a cubic one by 3.5%. In our tests against measurement, r²SCAN bound trivalent americium too weakly, by about 0.8 eV for each Am atom, and tetravalent by 0.4. So it can make americium divalent where it really isn't.", "The moments on americium are the spins alone, without the orbital moment. In trivalent americium, the usual kind, the orbital moment cancels the spin, so americium may really have no moment.", "The fillings of the 5f orbitals in these states weren't compared, so some of the difference between them may not be a coupling of the spins.", "r²SCAN puts the filled 5f levels of americium too high and the empty ones too low, so the real gap may be much wider than r²SCAN's, as it was by 1.5 to 2 eV in our tests of three dioxides."], "caution": "Some of these results are doubtful; see the notes after them.", "values": {"magnetic_order": "antiferromagnetic", "kind_of_order_is_decided_in_this_method": true, "net_moment_μB_per_formula_unit": 0.0, "site_moments_μB": {"Cr": [2.34, -2.34], "Am": [5.63, -5.63], "V": [1.4, -1.4]}, "with_spin_orbit": {"sizes_of_spin_moments_μB": {"Cr": 2.34, "Am": 5.43, "V": 1.41}}, "without_it_on_the_same_k_points": {"sizes_of_spin_moments_μB": {"Cr": 2.34, "Am": 5.63, "V": 1.4}}, "list_of_orders": [{"order": "the ground state's order (spins opposed in half of the Am–Cr pairs at 3.32 Å, all of the V–V pairs at 3.82 Å, all of the Cr–Cr pairs at 3.83 Å, all at 3.87 Å, all of the Cr–V pairs at 3.90 Å and all at 3.94 Å)", "energy_meV_per_magnetic_atom": -53}, {"order": "spins opposed in half of the Am–Cr pairs at 3.32 Å, all of the V–V pairs at 3.82 Å, all of the Cr–Cr pairs at 3.83 Å, none at 3.87 Å, all of the Cr–V pairs at 3.90 Å and all at 3.94 Å", "energy_meV_per_magnetic_atom": -50}, {"order": "spins opposed in half of the Am–Cr pairs at 3.32 Å, all of the V–V pairs at 3.82 Å, all of the Cr–Cr pairs at 3.83 Å, all at 3.87 Å, none of the Cr–V pairs at 3.90 Å and all at 3.94 Å", "energy_meV_per_magnetic_atom": -50}, {"order": "Am and V opposed to Cr (spins opposed in all of the Am–Cr pairs at 3.32 Å, none of the V–V pairs at 3.82 Å, none of the Cr–Cr pairs at 3.83 Å, none at 3.87 Å, all of the Cr–V pairs at 3.90 Å and all at 3.94 Å)", "energy_meV_per_magnetic_atom": -16.4}, {"order": "Cr and Am opposed to V (spins opposed in none of the Am–Cr pairs at 3.32 Å, none of the V–V pairs at 3.82 Å, none of the Cr–Cr pairs at 3.83 Å, none at 3.87 Å, all of the Cr–V pairs at 3.90 Å and all at 3.94 Å)", "energy_meV_per_magnetic_atom": -9.9}, {"order": "parallel spins", "energy_meV_per_magnetic_atom": 0}, {"order": "Am opposed to Cr and V (spins opposed in all of the Am–Cr pairs at 3.32 Å, none of the V–V pairs at 3.82 Å, none of the Cr–Cr pairs at 3.83 Å, none at 3.87 Å, none of the Cr–V pairs at 3.90 Å and none at 3.94 Å)", "energy_meV_per_magnetic_atom": 4.2}]}, "structure": {"cell": {"a": 3.941, "b": 7.788, "c": 7.687, "beta": 90.01}, "sites": [["La", "1a", 0, 0, 0], ["La", "1a", 0, 0.4935, 0], ["La", "1b", 0, 0.9938, 0.5], ["Cr", "2e", 0.4984, 0.2441, 0.7481], ["Am", "1b", 0, 0.4857, 0.5], ["V", "2e", 0.4985, 0.7415, 0.7478], ["O", "1c", 0.5, 0.2961, 0], ["O", "1c", 0.5, 0.6937, 0], ["O", "1d", 0.5, 0.1888, 0.5], ["O", "1d", 0.5, 0.795, 0.5], ["O", "2e", 0.001, 0.741, 0.2502], ["O", "2e", 0.0015, 0.246, 0.2517], ["O", "2e", 0.4945, 0.4899, 0.6919], ["O", "2e", 0.4997, 0.9966, 0.1999]], "relaxed_in": "r²SCAN+U (U = 1 eV on Cr and 1 eV on V)", "starting_structure": "a guess, made by putting other elements into another crystal's structure, with its cell estimated from like compounds, by learned potentials and a fit to DFT's volumes"}, "ground_state": {"method": "r²SCAN+U", "program": "dft", "energy_above_hull_meV_per_atom": 31}, "notes_on_the_results": {"notes": ["By their coarse meshes of k-points, the list's energies can be several meV off.", "The crystal's structure is within 0.1 Å of space group Pmm2.", "The crystal's relaxation began in space group Pmm2 with 20 atoms in the primitive cell, and didn't keep that symmetry.", "Spins are opposed in half of the Am–Cr pairs at 3.33 Å and in half of the Am–V pairs at 3.39 Å. The pairs that O bridges at over 140° are V–O–V at 3.81 to 3.94 Å (155 to 179°), all opposed; Cr–O–Cr at 3.81 to 3.94 Å (155 to 179°), all opposed; and Cr–O–V at 3.87 Å (155°) and 3.91 Å (157°), all opposed.", "This is the lowest state found from 38 collinear starts. The list's distances and energies, per Cr or Am or V atom, are from rougher runs with fewer k-points, on the structure to which parallel spins first relaxed. With the two compared states relaxed and with the full k-points, this state lies 49 meV per Cr or Am or V atom below parallel spins. The list leaves out further states, from −48 up. In the list, the states at −16.4, −9.9, 0 and +4.2 are metals.", "Parallel spins gain 5.5 meV per Cr or Am or V atom by a distortion that changes the crystal's symmetry, to which an opposed order led, and the comparison allows for that. Much of that gain may come from another filling of the f orbitals, and not from the atoms' moves.", "The electrons with a U may settle in several states, and this is the lowest that a search found in this cell. The orbitals with a U have less symmetry than the starting structure, and the atoms were free to follow.", "The ground state's band edges weren't searched for again with spin–orbit coupling, so its gap with that may be too wide."]}}